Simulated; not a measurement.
{"formula": "TlFe2S3", "space_group": "P2_1/m", "property": "magnetic ordering temperature, exchange couplings and magnons", "method": {"name": "r²SCAN linear response, with a classical Monte Carlo", "program": "The DFT code and UppASD 6.0.2"}, "notes": ["The spins are turned slightly, with all the electrons free to relax, and the energy is mapped on E = −Σ J e·e over pairs of unit vectors, so a positive J favours parallel spins.", "The magnons are from linear spin-wave theory without anisotropy.", "The Curie–Weiss temperature is much rougher than an ordering temperature, and can have the wrong sign where couplings compete.", "A coupling's neighbours are the number of such pairs that an atom of its first site has, on average.", "With the same couplings, quantum spins S would have mean-field and Curie–Weiss temperatures (S + 1)/S times as large as these classical ones.", "The values leave out spin–orbit coupling.", "The remaining notes are on the crystal's structure and ground state.", "r²SCAN can choose the wrong magnetic order, or give one to a crystal that really has none."], "caution": "Some of these results are doubtful; see the notes after them.", "values": {"neel_temperature_K": null, "mean_field_temperature_K": 1880, "curie_weiss_temperature_K": -1550, "model_keeps_the_order": true, "magnon_bandwidth_meV": 279, "fastest_magnon_speed_km_per_s": 94, "slowest_magnon_speed_km_per_s": 3.4, "mean_spins_with_what_they_induce_μB": {"Fe": 3.69}, "chief_couplings": [{"pair": "Fe–Fe", "distance_Å": 2.65, "neighbours": 1, "spins": "parallel", "J_meV": 55.2}, {"pair": "Fe–Fe", "distance_Å": 2.73, "neighbours": 2, "spins": "opposed", "J_meV": -176.2}, {"pair": "Fe–Fe", "distance_Å": 3.81, "neighbours": 2, "spins": "opposed", "J_meV": -42.2}, {"pair": "Fe–Fe", "distance_Å": 5.47, "neighbours": 2, "spins": "parallel", "J_meV": -9.0}, {"pair": "Fe–Fe", "distance_Å": 6.08, "neighbours": 2, "spins": "parallel", "J_meV": 4.7}, {"pair": "Fe–Fe", "distance_Å": 6.35, "neighbours": 1, "spins": "opposed", "J_meV": -3.5}, {"pair": "Fe–Fe", "distance_Å": 7.69, "neighbours": 2, "spins": "parallel", "J_meV": -0.7}, {"pair": "Fe–Fe", "distance_Å": 7.69, "neighbours": 2, "spins": "parallel", "J_meV": 0.3}]}, "structure": {"cell": {"a": 7.185, "b": 5.47, "c": 7.228, "beta": 102.86}, "sites": [["Tl", "2e", 0.1711, 0.25, 0.3473], ["Fe", "4f", 0.364, 0.5001, 0.8424], ["S", "2e", 0.1162, 0.25, 0.7911], ["S", "2e", 0.6298, 0.25, 0.8993], ["S", "2e", 0.6311, 0.25, 0.3967]], "relaxed_in": "r²SCAN", "starting_structure": "a measured one from the Crystallography Open Database"}, "ground_state": {"method": "r²SCAN", "program": "dft", "energy_above_hull_meV_per_atom": 0, "magnetic_order": "antiferromagnetic"}, "notes_on_the_results": {"notes": ["In this calculation it is an insulator.", "All of one atom's couplings add up to: Fe +485 meV. In such a sum each counts as positive where it favours this order. The model fades them out between 7 and 14 Å, and each sum is of the faded ones, though the chief couplings are given whole. In the model, parallel spins lie 442 meV per spin above this order, with the structure held.", "In the model this order is stable against every small turn, so no spiral, canting or other order lies lower.", "In a classical Monte Carlo (UppASD) it orders at 261 K, against 1880 K in mean field. Its couplings of over a twentieth of the strongest join the spins only into chains. The Monte Carlo's figure then rests on what little holds the order together, and on the shape of the sample that was simulated, so it isn't given as a value. Whether and where the real crystal orders would also depend on quantum fluctuations and on the anisotropy, which is left out.", "The response is on a k-mesh of 32 points, with a smearing of 0.05 eV.", "For Cr, Mn, Fe and Ni, r²SCAN's couplings are usually too strong (judging by Alaei et al., arXiv:2504.15764). Classical spins order too low, which partly hides that in the temperature.", "The remaining notes are on the crystal's structure and ground state.", "The crystal's relaxation began in space group Cmcm with 12 atoms in the primitive cell, and didn't keep that symmetry.", "Without a U, the gap in r²SCAN of a compound with moments on an open d shell can be several times too narrow."]}, "run_times": {"this_property": ["r²SCAN single point (24 atoms, 32 k-points, spin-polarised, light settings): 10 s on 16 vCPUs (AMD EPYC).", "r²SCAN single point with exchange couplings (24 atoms, 32 k-points, spin-polarised): 5.3 min on 16 vCPUs (Intel Xeon).", "UppASD, classical Heisenberg Monte Carlo temperature scan with the model's ground state and spin waves (8 spins and 644 couplings per cell, supercells of some thousands of spins): 8.7 min on 2 vCPUs (AMD EPYC).", "Together these used 1.7 vCPU-hours."]}}